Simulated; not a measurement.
{"formula": "Li2CaP2O7", "space_group": "R32", "property": "Bader charges", "method": {"name": "r²SCAN, with Bader's analysis of the density", "program": "our DFT code", "known_error": "In our tests on over 100 crystals, our DFT code's and VASP's mean charges of an element differed by 0.01 e in the median, and by about 0.3 e at most, in perchlorates, where our DFT code's match a calculation with all the electrons."}, "notes": ["A Bader charge is not an oxidation state: in a salt it's usually smaller, and in an alloy it also counts how the atoms share the space.", "Our own script averages the atoms' charges, and gives any maximum of the density on a bond between two like atoms of a non-metal or metalloid to those atoms.", "The remaining notes are on the crystal's structure and ground state.", "The gap in r²SCAN is typically 20 to 30% too narrow, by our tests."], "values": {"mean_charges_e": {"Li": 0.91, "Ca": 1.69, "P": 3.89, "O": -1.61}, "mean_basin_volumes_Å3": {"Li": 3.4, "Ca": 12.5, "P": 2.8, "O": 17.9}}, "structure": {"cell": {"a": 5.127, "c": 21.018}, "sites": [["Li", "6c", 0, 0, 0.2468], ["Ca", "3a", 0, 0, 0], ["P", "6c", 0, 0, 0.4244], ["O", "3b", 0, 0, 0.5], ["O", "18f", 0.0034, 0.2864, 0.4042]], "relaxed_in": "r²SCAN", "starting_structure": "a calculated one from the Alexandria database"}, "ground_state": {"method": "r²SCAN", "program": "our DFT code", "energy_above_hull_meV_per_atom": 58, "magnetic_order": "none"}, "notes_on_the_results": {"notes": ["The basins leave out 6% of the cell, where the density is under 0.001 electrons per bohr³."]}, "run_times": {"this_property": ["Our DFT code, r²SCAN single point with Bader charges (12 atoms, 256 k-points): 20 s on 4 vCPUs (Intel Xeon)."]}}